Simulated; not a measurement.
{"material": "Li(110) on Mo₂B(101) (CuAl₂ structure)", "family": "metal films on borides", "design": {"metal": "Li(110)", "substrate": "Mo2B(101)"}, "interface": "Li(110) on Mo₂B(101) (CuAl₂ structure)", "metal_structure": "bcc", "model": "A clean film on a clean face, at 0 K. It is strained to a common cell with at least six of its atoms to a layer, and never to a smaller one or a multiple of that, even where the two lattices match, so it usually meets the face at many different sites. The work of adhesion is the work to part them, or twice the metal's surface energy if that is less. The contact angle follows from it by the Young–Dupré equation.", "method": "r²SCAN+rVV10 with PAW at 450 eV, in the DFT code. The learned potential PET-MAD searched for the face's reconstruction and the film's placing, and DFT relaxed the lowest that it found, with the ceramic's lower half held and the film's outer layers rigid. There is no dipole correction. Each material's crystal and surface energy, and an insulator's band edges, were calculated once beforehand, and aren't among this design's timed runs.", "check_against_measurements": {"summary": "The work of adhesion was compared with published wetting, mostly read at second hand (Samsonov 1973, Passerone 2006 and 2007, and others). Nearly all is of liquid drops, whose works were divided by 0.78, the median ratio of the liquids' measured tensions to the calculated surface energies. On 18 pairs, changes were 1.21 J/m² off, against 1.36 for predicting none. All 18 were calculated to wet fully, though 13 were measured at over 90°, perhaps on oxidised faces. Each value is then twice the metal's surface energy, whatever the substrate. With one disputed pair, Cu on TiB₂, the method is no better than predicting no change. The height is unchecked. Those pairs are all on TiB₂, ZrB₂ and HfB₂, so the other borides are unchecked, as are films of Sb, Bi and compounds.", "properties": {"work of adhesion": {"bar": "missed, with an error in a change of 1.21 J/m² where at most 0.45 was allowed, and 55% of signs right where 80% were needed", "least_change_taken_as_resolved": "1.3 J/m²"}}}, "caution": "Some of these results are doubtful; see the notes after them.", "work_of_adhesion_J_per_m2": 1.1, "work_to_part_J_per_m2": 2.41, "work_to_part_before_sides_relax_J_per_m2": 2.85, "work_to_part_by_PET_MAD_J_per_m2": 2.02, "given_back_as_sides_relax_J_per_m2": {"film": 0.41, "ceramic": 0.03}, "contact_angle_degrees": 0, "metal_surface_energy_J_per_m2": 0.55, "ceramic_surface_energy_mean_of_both_faces_J_per_m2": 3.54, "first_layer_above_highest_ceramic_atom_angstrom": 1.69, "first_layer_to_nearest_ceramic_atom": {"Li–Mo": {"least_angstrom": 2.64, "mean_angstrom": 2.75, "film_atoms": 12, "film_atoms_near_the_least": 12, "near_means_within_angstrom": 0.35}, "Li–B": {"least_angstrom": 2.24, "mean_angstrom": 2.54, "film_atoms": 12, "film_atoms_near_the_least": 10, "near_means_within_angstrom": 0.35}}, "in_the_top_angstrom_of_a_cell_of_the_bare_face": "2 Mo and 1 B", "area_angstrom2": 100.7, "film_principal_strains": [0.0055, -0.0221], "angle_as_laid_between_film_shortest_in_plane_bond_and_face_shortest_repeat_degrees": 7.1, "k_mesh": [3, 3, 1], "crystals": ["Mo₂B is indexed in I4/mcm, with a = 5.530 Å, c = 4.740 Å, as DFT relaxed it. It started from the Crystallography Open Database's entry 1511240, which PET-MAD relaxed first."], "structure_relaxed_by_PET_MAD": {"cell_angstrom": [[2.116, 8.809, 0.0], [-10.373, 4.404, 0.0], [0.0, 0.0, 29.504]], "elements": ["Mo", "Mo", "Mo", "Mo", "Mo", "B", "B", "B", "B", "B", "Mo", "Mo", "Mo", "Mo", "Mo", "Mo", "Mo", "Mo", "Mo", "Mo", "B", "B", "B", "B", "B", "Mo", "Mo", "Mo", "Mo", "Mo", "Mo", "Mo", "Mo", "Mo", "Mo", "B", "B", "B", "B", "B", "Mo", "Mo", "Mo", "Mo", "Mo", "Mo", "Mo", "Mo", "Mo", "Mo", "B", "B", "B", "B", "B", "Mo", "Mo", "Mo", "Mo", "Mo", "Mo", "Mo", "Mo", "Mo", "Mo", "B", "B", "B", "B", "B", "Mo", "Mo", "Mo", "Mo", "Mo", "Mo", "Mo", "Mo", "Mo", "Mo", "B", "B", "B", "B", "B", "Mo", "Mo", "Mo", "Mo", "Mo", "Li", "Li", "Li", "Li", "Li", "Li", "Li", "Li", "Li", "Li", "Li", "Li", "Li", "Li", "Li", "Li", "Li", "Li", "Li", "Li", "Li", "Li", "Li", "Li", "Li", "Li", "Li", "Li", "Li", "Li", "Li", "Li", "Li", "Li", "Li", "Li", "Li", "Li", "Li", "Li", "Li", "Li", "Li", "Li", "Li", "Li", "Li", "Li"], "positions_angstrom": [[-5.477, 8.922, 5.5], [-8.822, 4.518, 5.5], [0.323, 4.518, 5.5], [-0.905, 8.922, 5.5], [-4.249, 4.518, 5.5], [-4.465, 6.844, 5.777], [-5.694, 11.248, 5.777], [-9.038, 6.844, 5.777], [0.107, 6.844, 5.777], [-3.237, 2.44, 5.777], [-2.078, 6.218, 5.97], [-3.307, 10.623, 5.97], [-6.651, 6.218, 5.97], [-7.879, 10.623, 5.97], [-0.85, 1.814, 5.97], [-3.223, 8.277, 7.101], [-6.567, 3.872, 7.101], [-7.796, 8.277, 7.101], [1.349, 8.277, 7.101], [-1.995, 3.872, 7.101], [-5.458, 7.604, 7.365], [-6.686, 12.009, 7.365], [0.343, 3.2, 7.365], [-0.885, 7.604, 7.365], [-4.229, 3.2, 7.365], [-4.375, 5.589, 7.744], [-5.604, 9.994, 7.744], [-8.948, 5.589, 7.744], [0.197, 5.589, 7.744], [-1.031, 9.994, 7.744], [-2.097, 6.254, 8.937], [-3.326, 10.659, 8.937], [-6.67, 6.254, 8.937], [-7.898, 10.659, 8.937], [-0.869, 1.85, 8.937], [-6.756, 8.601, 9.232], [-7.984, 13.006, 9.232], [-0.955, 4.197, 9.232], [-2.183, 8.601, 9.232], [-5.528, 4.197, 9.232], [-4.47, 8.042, 9.521], [-7.814, 3.638, 9.521], [-9.042, 8.042, 9.521], [0.103, 8.042, 9.521], [-3.241, 3.638, 9.521], [-4.431, 5.698, 10.775], [-5.655, 10.103, 10.773], [-8.999, 5.7, 10.768], [0.142, 5.699, 10.769], [-1.089, 10.104, 10.774], [-2.107, 5.086, 10.955], [-3.332, 9.49, 10.959], [-6.673, 5.087, 10.955], [-7.901, 9.489, 10.946], [-0.876, 0.68, 10.946], [-2.252, 7.45, 11.347], [-5.594, 3.046, 11.351], [-6.82, 7.451, 11.353], [-8.049, 11.854, 11.342], [-1.024, 3.047, 11.343], [-4.565, 8.197, 12.54], [-7.907, 3.794, 12.528], [-9.141, 8.196, 12.518], [0.002, 8.194, 12.525], [-3.342, 3.788, 12.538], [-3.509, 6.186, 12.988], [-4.735, 10.588, 12.997], [-8.083, 6.186, 12.999], [1.062, 6.187, 12.985], [-2.283, 1.78, 12.986], [-5.756, 5.492, 13.151], [-6.984, 9.891, 13.129], [0.039, 1.083, 13.122], [-1.188, 5.485, 13.137], [-2.413, 9.891, 13.152], [-2.283, 7.578, 14.389], [-5.627, 3.191, 14.389], [-6.875, 7.613, 14.398], [-8.075, 12.023, 14.35], [-1.051, 3.184, 14.364], [-4.492, 6.894, 14.497], [-5.711, 11.298, 14.459], [-9.072, 6.887, 14.458], [0.095, 6.891, 14.475], [-3.259, 2.496, 14.524], [-3.482, 4.824, 14.841], [-4.736, 9.212, 14.859], [-8.066, 4.799, 14.852], [1.109, 4.818, 14.82], [-0.147, 9.211, 14.827], [-4.987, 11.492, 16.661], [-3.791, 14.527, 16.193], [-8.273, 14.369, 16.089], [-10.508, 15.892, 16.703], [-4.108, 17.105, 17.232], [-6.583, 16.094, 16.677], [-9.439, 18.783, 16.197], [-12.854, 16.961, 17.168], [-4.985, 19.104, 16.103], [-7.418, 20.482, 16.652], [-11.974, 20.298, 16.687], [-10.681, 23.179, 16.171], [-4.07, 9.859, 18.735], [-3.972, 13.054, 19.28], [-6.598, 13.233, 17.97], [-9.216, 12.939, 19.129], [-2.748, 15.825, 19.328], [-5.713, 15.791, 19.316], [-8.698, 15.784, 18.963], [-11.655, 15.156, 19.286], [-4.805, 19.195, 19.182], [-7.54, 18.432, 18.691], [-10.866, 18.196, 18.892], [-9.868, 21.15, 18.349], [-5.275, 11.669, 21.548], [-4.57, 14.605, 21.548], [-7.516, 14.238, 21.548], [-10.462, 13.871, 21.548], [-3.865, 17.542, 21.548], [-6.811, 17.175, 21.548], [-9.757, 16.808, 21.548], [-12.702, 16.441, 21.548], [-6.105, 20.111, 21.548], [-9.051, 19.744, 21.548], [-11.997, 19.377, 21.548], [-11.292, 22.313, 21.548], [-4.155, 10.384, 24.004], [-3.45, 13.321, 24.004], [-6.396, 12.954, 24.004], [-9.342, 12.587, 24.004], [-2.744, 16.257, 24.004], [-5.69, 15.89, 24.004], [-8.636, 15.523, 24.004], [-11.582, 15.156, 24.004], [-4.985, 18.826, 24.004], [-7.931, 18.459, 24.004], [-10.877, 18.092, 24.004], [-10.172, 21.028, 24.004]]}, "structure_relaxed_by_DFT": {"cell_angstrom": [[2.116, 8.809, 0.0], [-10.373, 4.404, 0.0], [0.0, 0.0, 29.504]], "elements": ["Mo", "Mo", "Mo", "Mo", "Mo", "B", "B", "B", "B", "B", "Mo", "Mo", "Mo", "Mo", "Mo", "Mo", "Mo", "Mo", "Mo", "Mo", "B", "B", "B", "B", "B", "Mo", "Mo", "Mo", "Mo", "Mo", "Mo", "Mo", "Mo", "Mo", "Mo", "B", "B", "B", "B", "B", "Mo", "Mo", "Mo", "Mo", "Mo", "Mo", "Mo", "Mo", "Mo", "Mo", "B", "B", "B", "B", "B", "Mo", "Mo", "Mo", "Mo", "Mo", "Mo", "Mo", "Mo", "Mo", "Mo", "B", "B", "B", "B", "B", "Mo", "Mo", "Mo", "Mo", "Mo", "Mo", "Mo", "Mo", "Mo", "Mo", "B", "B", "B", "B", "B", "Mo", "Mo", "Mo", "Mo", "Mo", "Li", "Li", "Li", "Li", "Li", "Li", "Li", "Li", "Li", "Li", "Li", "Li", "Li", "Li", "Li", "Li", "Li", "Li", "Li", "Li", "Li", "Li", "Li", "Li", "Li", "Li", "Li", "Li", "Li", "Li", "Li", "Li", "Li", "Li", "Li", "Li", "Li", "Li", "Li", "Li", "Li", "Li", "Li", "Li", "Li", "Li", "Li", "Li"], "positions_angstrom": [[-5.477, 8.922, 5.5], [-8.822, 4.518, 5.5], [0.323, 4.518, 5.5], [-0.905, 8.922, 5.5], [-4.249, 4.518, 5.5], [-4.465, 6.844, 5.777], [-5.694, 11.248, 5.777], [-9.038, 6.844, 5.777], [0.107, 6.844, 5.777], [-3.237, 2.44, 5.777], [-2.078, 6.218, 5.97], [-3.307, 10.623, 5.97], [-6.651, 6.218, 5.97], [-7.879, 10.623, 5.97], [-0.85, 1.814, 5.97], [-3.223, 8.277, 7.101], [-6.567, 3.872, 7.101], [-7.796, 8.277, 7.101], [1.349, 8.277, 7.101], [-1.995, 3.872, 7.101], [-5.458, 7.604, 7.365], [-6.686, 12.009, 7.365], [0.343, 3.2, 7.365], [-0.885, 7.604, 7.365], [-4.229, 3.2, 7.365], [-4.375, 5.589, 7.744], [-5.604, 9.994, 7.744], [-8.948, 5.589, 7.744], [0.197, 5.589, 7.744], [-1.031, 9.994, 7.744], [-2.097, 6.254, 8.937], [-3.326, 10.659, 8.937], [-6.67, 6.254, 8.937], [-7.898, 10.659, 8.937], [-0.869, 1.85, 8.937], [-6.756, 8.601, 9.232], [-7.984, 13.006, 9.232], [-0.955, 4.197, 9.232], [-2.183, 8.601, 9.232], [-5.528, 4.197, 9.232], [-4.47, 8.042, 9.521], [-7.814, 3.638, 9.521], [-9.042, 8.042, 9.521], [0.103, 8.042, 9.521], [-3.241, 3.638, 9.521], [-4.422, 5.686, 10.781], [-5.647, 10.091, 10.777], [-8.99, 5.686, 10.774], [0.15, 5.687, 10.772], [-1.081, 10.092, 10.778], [-2.09, 5.078, 10.949], [-3.316, 9.483, 10.952], [-6.655, 5.077, 10.944], [-7.885, 9.481, 10.94], [-0.86, 0.672, 10.938], [-2.25, 7.44, 11.338], [-5.59, 3.033, 11.343], [-6.817, 7.437, 11.341], [-8.047, 11.842, 11.331], [-1.023, 3.034, 11.334], [-4.543, 8.149, 12.534], [-7.883, 3.743, 12.519], [-9.115, 8.143, 12.509], [0.028, 8.146, 12.521], [-3.315, 3.736, 12.532], [-3.487, 6.142, 12.96], [-4.708, 10.544, 12.971], [-8.056, 6.135, 12.973], [1.089, 6.136, 12.958], [-2.26, 1.73, 12.965], [-5.736, 5.465, 13.146], [-6.959, 9.861, 13.132], [0.066, 1.053, 13.122], [-1.158, 5.462, 13.134], [-2.386, 9.867, 13.15], [-2.259, 7.555, 14.338], [-5.604, 3.166, 14.348], [-6.857, 7.584, 14.352], [-8.055, 11.99, 14.306], [-1.015, 3.154, 14.309], [-4.49, 6.878, 14.494], [-5.704, 11.278, 14.468], [-9.062, 6.863, 14.466], [0.102, 6.873, 14.487], [-3.245, 2.48, 14.532], [-3.503, 4.796, 14.811], [-4.752, 9.189, 14.835], [-8.088, 4.775, 14.831], [1.087, 4.792, 14.798], [-0.175, 9.183, 14.811], [-4.976, 11.501, 16.629], [-3.782, 14.53, 16.158], [-8.306, 14.384, 16.067], [-10.469, 15.968, 16.685], [-4.093, 17.073, 17.221], [-6.537, 16.065, 16.638], [-9.455, 18.825, 16.155], [-12.875, 16.962, 17.192], [-4.983, 19.088, 16.082], [-7.355, 20.466, 16.628], [-11.96, 20.32, 16.635], [-10.682, 23.218, 16.151], [-4.099, 9.885, 18.764], [-4.056, 13.07, 19.244], [-6.688, 13.177, 17.97], [-9.301, 12.783, 19.185], [-2.701, 15.857, 19.282], [-5.675, 15.765, 19.279], [-8.685, 15.629, 19.018], [-11.65, 15.178, 19.26], [-4.863, 19.152, 19.142], [-7.608, 18.324, 18.639], [-10.856, 18.225, 18.891], [-9.873, 21.232, 18.188], [-5.277, 11.661, 21.539], [-4.572, 14.597, 21.539], [-7.518, 14.23, 21.539], [-10.464, 13.863, 21.539], [-3.867, 17.533, 21.539], [-6.813, 17.166, 21.539], [-9.759, 16.799, 21.539], [-12.705, 16.432, 21.539], [-6.108, 20.102, 21.539], [-9.054, 19.735, 21.539], [-12.0, 19.368, 21.539], [-11.294, 22.304, 21.539], [-4.157, 10.376, 23.995], [-3.452, 13.312, 23.995], [-6.398, 12.945, 23.995], [-9.344, 12.578, 23.995], [-2.746, 16.248, 23.995], [-5.692, 15.881, 23.995], [-8.638, 15.514, 23.995], [-11.584, 15.147, 23.995], [-4.987, 18.818, 23.995], [-7.933, 18.451, 23.995], [-10.879, 18.084, 23.995], [-10.174, 21.02, 23.995]]}, "work_of_adhesion_is_capped": "The calculated work to part is larger than the metal's own work of cohesion, so the work of adhesion is the latter. The work to part is the interface's, and a margin of under about 0.1 J/m² doesn't settle which would break first.", "notes_on_the_results": {"warnings": ["The first layer's atoms have moved sideways against one another by 1.2 Å in rms, so that layer has turned or rearranged under the rest of the film, and the results are for that structure. In PET-MAD this placing takes 2.02 J/m² to part, against a median of 2.01 for all 16."]}, "run_times": ["search of a film's placings with PET-MAD (138 atoms): 143 s on 16 vCPUs (AMD EPYC).", "r²SCAN+rVV10 relaxation of a slab, 5 runs (48 to 138 atoms): 39 to 942 s each on 16 vCPUs (Intel Xeon)."]}